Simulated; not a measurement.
{"formula": "Tl4Sc3USe8", "space_group": "R-3m", "property": "altermagnetism and spin splitting", "method": {"name": "r²SCAN+rVV10", "program": "dft", "known_error": "Its classing of a given order agreed with a second analysis for all 137 antiferromagnets in our tests, so it is as sure as the calculated order and structure."}, "notes": ["These values belong to the calculated collinear order, which may well not be the real one, and another order would have others.", "The values leave out spin–orbit coupling.", "The remaining notes are on the crystal's structure and ground state.", "A partly filled 5f shell has several states in r²SCAN, and a calculation can end in one that is up to 0.1 eV per atom above the lowest, with another gap and another ranking of the magnetic orders.", "The moments on uranium are the spins alone, without the orbital moment, which opposes the spin and is usually as large or larger. The real moments on uranium, and their order, may be quite different, or they may vanish.", "r²SCAN puts the filled 5f levels of uranium too high and the empty ones too low, so the real gap may be much wider than r²SCAN's.", "The ground state's band edges weren't searched for again with spin–orbit coupling, so its gap with that may be too wide. The ground state's two gaps alone don't show whether spin–orbit coupling has inverted the bands.", "With spin–orbit coupling a gap in r²SCAN+rVV10 is usually too narrow, unless the bands are inverted, so it needn't be nearer the real one than the gap without.", "r²SCAN+rVV10 can choose the wrong magnetic order, or give one to a crystal that really has none."], "structure": {"cell": {"a": 8.01, "c": 23.114}, "sites": [["Tl", "3a", 0, 0, 0], ["Tl", "9e", 0.5, 0, 0], ["Sc", "9d", 0.5, 0, 0.5], ["U", "3b", 0, 0, 0.5], ["Se", "6c", 0, 0, 0.2312], ["Se", "18h", 0.1588, 0.8412, 0.0996]], "relaxed_in": "r²SCAN+rVV10", "starting_structure": "a calculated one from the Alexandria database"}, "values": {"is_altermagnet": false, "largest_spin_moment_within_a_sphere_μB": 2.49}, "ground_state": {"method": "r²SCAN+rVV10", "program": "dft", "energy_above_hull_meV_per_atom": 18, "magnetic_order": "antiferromagnetic"}, "notes_on_the_results": {"notes": ["In the calculated order, spins are opposed in 2/3 of the U–U pairs at 8.01 Å and in 1/3 at 8.99 Å. The real crystal's pattern can be another.", "It isn't an altermagnet, since a translation takes one spin's atoms to the other's, which makes the two spins' bands the same at every k-point. None of the orders that were searched is one."]}}